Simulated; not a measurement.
{"formula": "KYW2O8", "space_group": "C2/c", "property": "surface energy and band edges", "of": {"face": "(2 2 -1)", "termination": "half a plane of O, with O at 0.42 Å, KWO at 1.34 Å, half a plane of O at 1.56 Å and YO at 1.84 Å beneath it as cut"}, "method": {"name": "r²SCAN on a slab, with HSE06 for the band edges that are marked so", "program": "dft", "known_error": "In our tests on ten faces, ionisation energies were on average 0.4 eV off in HSE06 and 0.8 in r²SCAN, and up to 1.1 and 1.7 too low (MgO), and seven faces' affinities 0.3 and 0.4 eV off on average, and up to 0.9 and 1.2; the surface energy is untested."}, "notes": ["The band edges are the crystal's own, and leave out the face's states in the gap.", "The cut isn't flat, but goes round some atoms.", "The slab is bare and stoichiometric. A learned potential (PET-OMat) chose its cut and starting positions, from which r²SCAN relaxed it, with its middle held. A reconstruction may have been missed.", "The values leave out spin–orbit coupling.", "The remaining notes are on the crystal's structure and ground state.", "In a wide-gap oxide of Ti, V, Nb, Ta, Mo or W, the gap in r²SCAN is typically 0 to 15% below the measured edge of absorption, by our tests."], "caution": "Some of these results are doubtful; see the notes after them.", "values": {"surface_energy_J_per_m2": 0.75, "ionisation_energy_eV": 7.93, "electron_affinity_eV": 3.81, "ionisation_energy_hse06_eV": 8.7, "electron_affinity_hse06_eV": 3.52, "gap_at_face_eV": 3.87, "filled_surface_states_above_valence_top_eV": 0.24, "tensile_surface_stress_averaged_over_directions_N_per_m": 0.5, "outer_atoms_move_out_from_slab_middle_A": {"O": 0.93}}, "structure": {"cell": {"a": 10.662, "b": 10.365, "c": 7.551, "beta": 130.82}, "sites": [["K", "4e", 0, 0.2009, 0.25], ["Y", "4e", 0, 0.7722, 0.25], ["W", "8f", 0.1966, 0.5007, 0.736], ["O", "8f", 0.0236, 0.3919, 0.9707], ["O", "8f", 0.126, 0.0812, 0.6881], ["O", "8f", 0.1912, 0.4245, 0.4435], ["O", "8f", 0.2253, 0.1573, 0.126]], "relaxed_in": "r²SCAN", "starting_structure": "a calculated one from the Materials Project", "slab": {"atoms": 120, "thickness_A": 18.6, "surface_cell": {"a": 7.43, "b": 11.46, "gamma": 87.2}}}, "ground_state": {"method": "r²SCAN", "program": "dft", "energy_above_hull_meV_per_atom": 0, "magnetic_order": "none"}, "notes_on_the_results": {"notes": ["Relaxing moves O atoms by up to 2.1 Å, so the values are of a face that has rearranged, and may no longer end as it was cut.", "The cut breaks 16.5 K–O (2.79 to 3.38 Å), 7.1 Y–O (2.27 to 2.70 Å) and 4.7 W–O (1.96 to 2.31 Å) bonds per nm², for the two new faces together.", "Another cut of this face gives 0.72 J/m².", "The remaining notes are on the crystal's structure and ground state.", "Learned potentials relaxed some other structures of this formula and put them higher, and DFT didn't calculate them, so one may still be lower."]}, "run_times": {"this_property": ["The learned potential PET-OMat, first guess at the structure, which DFT may not use (24 atoms): 10 s on 4 vCPUs (AMD EPYC).", "The learned potential PET-OMat, screening and relaxations of candidate slabs, 3 runs (at most 128 atoms): from 3.4 min (1 face) to 15 min (12 faces) on 16 vCPUs (AMD EPYC), summing to 23 min.", "r²SCAN relaxation in a fixed cell, 8 runs (cell with vacuum): from 33 s (72 atoms, 6 k-points, 8 steps) to 2.2 min (120 atoms, 6 k-points, 7 steps) on 16 vCPUs, summing to 9.8 min.", "r²SCAN single point, 12 runs (cell with vacuum): from 11 s (48 atoms, 4 k-points) to 85 s (120 atoms, 6 k-points) on 16 vCPUs (Intel Xeon), summing to 6.9 min.", "r²SCAN single point, 3 runs (24 atoms): from 10 s (45 k-points) to 61 s (42 k-points) on 4 vCPUs (Intel Xeon), summing to 89 s.", "r²SCAN single point with band energies, 4 runs (cell with vacuum): from 56 s (72 atoms, 9 k-points, bands at 20 k-points) to 5.5 min (120 atoms, 6 k-points, bands at 17 k-points) on 16 vCPUs (Intel Xeon), summing to 12 min.", "r²SCAN single point with band energies, 2 runs (24 atoms, bands at 1 k-point): 23 s (16 k-points) and 27 s (3×3×3 k-mesh) on 4 vCPUs (Intel Xeon).", "HSE06 single point with band energies (24 atoms, 16 k-points, bands at 1 k-point): 29 s on 16 vCPUs (Intel Xeon).", "HSE06 single point, 4 runs (4 k-points, cell with vacuum): from 43 s (48 atoms) to 4.7 min (72 atoms) on 16 vCPUs (Intel Xeon), summing to 9.7 min.", "Together these used 17 vCPU-hours.", "These runs were for 4 cuts of its faces together."]}}